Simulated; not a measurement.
{"formula": "KNaLaNbO5", "space_group": "P4/nmm", "property": "phonon spectrum", "method": {"name": "harmonic phonons by finite displacements in r²SCAN", "program": "The DFT code for the forces and phonopy 4.13 for the interpolation, with our own scripts for the force constants and sums", "known_error": "In our tests of r²SCAN on insulators without moments, the highest optical frequency at Γ, without any longitudinal shift, was typically 1.3% from the measured one (91 crystals) and the entropy at 298 K 1.2% (62), with nine in ten within about 6 and 4%, but one soft polar mode was 30% too low."}, "notes": ["The force constants are from frozen waves at 8 distinct wavevectors, on a superlattice that is at least 16 Å across.", "The LO–TO splitting is from Born charges and ε∞ found by perturbation theory with r²SCAN.", "The optical frequencies at Γ are without the shift of the longitudinal modes.", "The sums over the modes are given whether or not the crystal survives to each temperature, and leave out anharmonicity and thermal expansion.", "An instability between the calculated wavevectors could be missed, as could a weak one to a uniform strain.", "The Debye temperature is that of a Debye spectrum with the same mean frequency, and can lie far from the usual one, which rests on the sound waves.", "The dispersion's lines are in the reciprocal axes of the conventional cell, and run from Γ up to the wave that doubles the primitive cell. A point with * is interpolated, which is least sure for the lowest branches, and can make a real mode imaginary. At ζ = 0 the longitudinal modes have their shift for that direction.", "The remaining notes are on the crystal's structure and ground state.", "In a wide-gap oxide of Ti, V, Nb, Ta, Mo or W, the gap in r²SCAN is typically 0 to 15% below the measured edge of absorption, by our tests."], "values": {"has_imaginary_modes": false, "highest_frequency_cm-1": 856, "optical_frequencies_at_gamma_cm-1": [66, 76, 95, 95, 99, 99, 119, 120, 120, 147, 147, 149, 149, 165, 167, 176, 176, 180, 180, 186, 207, 228, 236, 236, 240, 248, 251, 253, 253, 277, 277, 335, 335, 362, 362, 389, 389, 394, 422, 469, 484, 512, 545, 562, 562, 573, 573, 707, 725, 814, 814], "highest_longitudinal_frequency_at_gamma_cm-1": 856, "frequencies_at_zone_boundary_cm-1": {"M": [37, 37, 85, 85, 97, 97, 113, 113, 115, 115, 136, 136, 146, 146, 153, 153, 169, 169, 174, 174, 194, 194, 232, 232, 245, 245, 253, 253, 258, 258, 267, 267, 274, 274, 362, 362, 376, 376, 393, 393, 453, 453, 467, 467, 550, 550, 579, 579, 616, 616, 693, 693, 807, 807], "Z": [42, 42, 70, 70, 73, 77, 98, 98, 101, 115, 118, 118, 142, 142, 146, 146, 167, 168, 169, 169, 172, 198, 198, 218, 228, 238, 238, 246, 246, 250, 252, 261, 293, 293, 322, 322, 368, 368, 386, 386, 429, 434, 471, 483, 512, 544, 562, 562, 573, 573, 728, 735, 815, 856], "A": [59, 59, 60, 60, 98, 98, 113, 113, 115, 115, 123, 123, 140, 140, 152, 152, 163, 163, 192, 192, 212, 212, 228, 228, 232, 232, 243, 243, 258, 258, 278, 278, 297, 297, 354, 354, 361, 361, 406, 406, 453, 453, 465, 465, 553, 553, 576, 576, 612, 612, 693, 693, 809, 809], "R": [60, 60, 76, 76, 81, 81, 95, 95, 111, 111, 120, 120, 143, 143, 165, 165, 178, 178, 186, 186, 202, 202, 208, 208, 230, 230, 238, 238, 250, 250, 255, 255, 308, 308, 343, 343, 370, 370, 381, 381, 434, 434, 505, 505, 521, 521, 539, 539, 630, 630, 711, 711, 816, 816], "X": [61, 61, 67, 67, 76, 76, 109, 109, 114, 114, 129, 129, 148, 148, 155, 155, 178, 178, 179, 179, 203, 203, 217, 217, 237, 237, 240, 240, 242, 242, 249, 249, 314, 314, 317, 317, 370, 370, 390, 390, 433, 433, 503, 503, 521, 521, 539, 539, 654, 654, 704, 704, 810, 810]}, "dispersion_cm-1": {"(ζ, 0, 0)": {"ζ = 0": [0, 0, 0, 66, 76, 95, 95, 99, 100, 119, 120, 120, 147, 147, 149, 165, 167, 175, 176, 180, 180, 180, 186, 207, 228, 236, 240, 246, 248, 251, 253, 253, 277, 291, 335, 335, 362, 389, 389, 394, 422, 448, 469, 484, 512, 545, 562, 573, 573, 677, 707, 725, 814, 814], "ζ = 1/4*": [37, 38, 65, 65, 79, 89, 102, 103, 110, 111, 120, 121, 145, 150, 157, 159, 169, 179, 180, 186, 189, 192, 200, 204, 229, 235, 241, 243, 244, 247, 248, 261, 292, 299, 329, 334, 362, 375, 382, 411, 414, 446, 479, 495, 518, 528, 553, 562, 609, 675, 705, 716, 812, 812], "ζ = 1/2": [61, 61, 67, 67, 76, 76, 109, 109, 114, 114, 129, 129, 148, 148, 155, 155, 178, 178, 179, 179, 203, 203, 217, 217, 237, 237, 240, 240, 242, 242, 249, 249, 314, 314, 317, 317, 370, 370, 390, 390, 433, 433, 503, 503, 521, 521, 539, 539, 654, 654, 704, 704, 810, 810]}, "(ζ, ζ, 0)": {"ζ = 0": [0, 0, 0, 66, 76, 95, 95, 99, 100, 119, 120, 120, 147, 147, 149, 165, 167, 175, 176, 180, 180, 180, 186, 207, 228, 236, 240, 246, 248, 251, 253, 253, 277, 291, 335, 335, 362, 389, 389, 394, 422, 448, 469, 484, 512, 545, 562, 573, 573, 677, 707, 725, 814, 814], "ζ = 1/4": [49, 59, 60, 71, 99, 100, 102, 102, 110, 111, 116, 122, 150, 151, 152, 152, 174, 175, 185, 186, 187, 210, 215, 220, 222, 238, 241, 242, 243, 252, 257, 258, 275, 305, 323, 358, 363, 376, 401, 404, 409, 460, 463, 506, 510, 531, 556, 590, 599, 660, 701, 709, 810, 811], "ζ = 1/2": [37, 37, 85, 85, 97, 97, 113, 113, 115, 115, 136, 136, 146, 146, 153, 153, 169, 169, 174, 174, 194, 194, 232, 232, 245, 245, 253, 253, 258, 258, 267, 267, 274, 274, 362, 362, 376, 376, 393, 393, 453, 453, 467, 467, 550, 550, 579, 579, 616, 616, 693, 693, 807, 807]}, "(0, 0, ζ)": {"ζ = 0": [0, 0, 0, 66, 95, 95, 99, 99, 112, 119, 120, 120, 147, 147, 149, 149, 165, 167, 176, 176, 180, 180, 186, 214, 228, 236, 236, 240, 251, 253, 253, 273, 277, 277, 335, 335, 362, 362, 389, 389, 422, 441, 469, 484, 512, 545, 562, 562, 573, 573, 725, 739, 814, 856], "ζ = 1/4*": [26, 26, 48, 69, 83, 83, 101, 101, 109, 117, 119, 119, 145, 145, 147, 147, 166, 167, 170, 170, 181, 192, 192, 213, 228, 237, 237, 247, 249, 249, 250, 268, 284, 284, 329, 329, 365, 365, 388, 388, 425, 439, 470, 484, 512, 544, 562, 562, 573, 573, 726, 737, 815, 856], "ζ = 1/2": [42, 42, 70, 70, 73, 77, 98, 98, 101, 115, 118, 118, 142, 142, 146, 146, 167, 168, 169, 169, 172, 198, 198, 218, 228, 238, 238, 246, 246, 250, 252, 261, 293, 293, 322, 322, 368, 368, 386, 386, 429, 434, 471, 483, 512, 544, 562, 562, 573, 573, 728, 735, 815, 856]}}, "density_of_states": {"bin_width_cm-1": 50, "percent_of_modes": [1, 11, 14, 13, 16, 6, 5, 7, 4, 4, 5, 4, 3, 1, 3, 0, 4, 0]}, "mean_frequency_cm-1": 302, "mean_frequency_by_element_cm-1": {"K": 99, "Na": 225, "La": 136, "Nb": 275, "O": 396}, "debye_temperature_of_the_mean_frequency_K": 579, "widest_gap_cm-1": 68, "branch_groups": [{"branches": 50, "range_cm-1": [0, 677], "kinetic_energy_percent": {"O": 53, "K": 12, "La": 12, "Na": 12, "Nb": 11}}, {"branches": 2, "range_cm-1": [693, 739], "kinetic_energy_percent": {"O": 89, "Nb": 10}}, {"branches": 2, "range_cm-1": [807, 856], "kinetic_energy_percent": {"O": 90}}], "zero_point_energy_meV_per_atom": 56.2, "vibrational_free_energy_meV_per_atom": {"50 K": 56, "100 K": 53, "200 K": 41, "298 K": 20, "600 K": -82, "1000 K": -274}, "vibrational_entropy_J_per_K_mol_atoms": {"50 K": 2.1, "100 K": 7.1, "200 K": 16.6, "298 K": 24.1, "600 K": 39.6, "1000 K": 51.9}, "isochoric_heat_capacity_J_per_K_mol_atoms": {"50 K": 4.4, "100 K": 10.3, "200 K": 17.1, "298 K": 20.3, "600 K": 23.5, "1000 K": 24.4}, "isochoric_specific_heat_at_298_K_J_per_g_K": 0.489, "mean_on_site_force_constant_N_per_m": {"K": 27, "Na": 72, "La": 193, "Nb": 632, "O": 185}, "rms_displacement_along_one_axis_at_298_K_Å": {"K": 0.165, "Na": 0.096, "La": 0.075, "Nb": 0.07, "O": 0.101}, "rms_displacement_along_one_axis_at_0_K_Å": {"K": 0.07, "Na": 0.059, "La": 0.033, "Nb": 0.033, "O": 0.061}, "rms_displacement_by_axis_at_298_K_Å": {"K": {"c": 0.214, "perpendicular to c": 0.134}, "Na": {"c": 0.093, "perpendicular to c": 0.098}, "La": {"c": 0.085, "perpendicular to c": 0.07}, "Nb": {"c": 0.068, "perpendicular to c": 0.072}, "O": {"c": 0.113, "perpendicular to c": 0.094}}}, "structure": {"origin_choice": 2, "cell": {"a": 5.796, "c": 8.271}, "sites": [["K", "2a", 0.75, 0.25, 0], ["Na", "2c", 0.25, 0.25, 0.2413], ["La", "2b", 0.75, 0.25, 0.5], ["Nb", "2c", 0.25, 0.25, 0.747], ["O", "2c", 0.25, 0.25, 0.9686], ["O", "8j", 0.0216, 0.0216, 0.6762]], "relaxed_in": "r²SCAN", "starting_structure": "a measured one from the Crystallography Open Database"}, "ground_state": {"method": "r²SCAN", "program": "dft", "energy_above_hull_meV_per_atom": 0, "magnetic_order": "none"}, "notes_on_the_results": {"notes": ["The zone's boundary is listed only where a wave doubles the cell. The softest mode there has 66% of its kinetic energy on K and 19% on O, and moves the atoms mostly along c. K moves furthest."]}, "run_times": {"this_property": ["r²SCAN single point, 15 runs (18 atoms, 32 k-points): 16 to 29 s each on 4 vCPUs (AMD EPYC), summing to 6.0 min.", "r²SCAN single point, 49 runs: from 13 s (36 atoms, 16 k-points) to 38 s (72 atoms, 8 k-points) on 16 vCPUs (AMD EPYC), summing to 17 min.", "r²SCAN DFPT permittivity and Born charges with their ground state (18 atoms, 36 k-points, further k-points of its own for the field's response): 12 s on 16 vCPUs (AMD EPYC).", "phonopy, phonon spectrum and thermal properties from given force constants (18 atoms): 3 s on 4 vCPUs (AMD EPYC).", "phonopy, phonon density of states from given force constants (18 atoms): 2 s on 4 vCPUs (AMD EPYC).", "phonopy, phonon dispersion from given force constants (18 atoms): 2 s on 4 vCPUs (AMD EPYC).", "Together these used 5.1 vCPU-hours."]}}